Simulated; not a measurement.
{"formula": "SrMo2O2(P2O7)2", "space_group": "P2_1/c", "property": "dielectric response", "method": {"name": "r²SCAN+U (U = 2.7 eV on Mo) finite displacements for the vibrations and the Born charges, by forces and Berry phases, and HSE06 perturbation theory for the electronic permittivity, at 0 K, in its magnetic order", "program": "dft", "known_error": "In our tests of this method on magnetic insulators in which HSE06 gave a value, most of them with a U, the electronic permittivity was typically 5% from the measured one (12 crystals, whose mean errors reached 10%), and the static one typically 7% (15, many measured at room temperature, whose mean errors reached 21%), but no tested crystal had a moment on a 4d or 5d metal."}, "notes": ["Perturbation theory here doesn't take r²SCAN with spin, so the electronic permittivity is HSE06's, on the same structure.", "The indices and the reflectance, at normal incidence, hold well below the gap and above the vibrations, and the polarisability is by Clausius and Mossotti's relation. A single permittivity is a mean over directions, and the single index and the reflectance follow from the mean electronic permittivity. The principal indices are listed lowest first, and the birefringence is their spread.", "Tensors have x along a and y in the plane of a and b, and a Born tensor is that of the atom at its site's listed position, with a row for each direction of the field. An element's sites are numbered in the structure's order.", "The listed frequencies are harmonic, at Γ and transverse, with each degenerate set given once. Stability away from Γ wasn't calculated.", "The remaining notes are on the crystal's structure and ground state.", "The gap in r²SCAN+U may be too narrow, but a U on Mo or W can also open a gap in a crystal that is really a metal.", "r²SCAN+U can choose the wrong magnetic order, or give one to a crystal that really has none.", "A U can give moments to a compound with one d electron that really has none, as it does the metal SrVO₃, and VO₂, whose ions really pair."], "values": {"static_permittivity": 8.55, "electronic_permittivity": 3.07, "ionic_permittivity": 5.49, "refractive_index": 1.75, "principal_refractive_indices": [1.728, 1.752, 1.773], "birefringence": 0.045, "reflectance_below_the_gap": 0.075, "electronic_polarisability_Å3_per_formula_unit": 28.6, "static_permittivity_tensor": [[8.68, 0, 0.36], [0, 8.28, 0], [0.36, 0, 8.71]], "electronic_permittivity_tensor": [[3.14, 0, -0.02], [0, 3.07, 0], [-0.02, 0, 2.99]], "born_charges_e": [{"site": "Sr", "mean": 2.91, "tensor": [[2.95, -0.03, -0.05], [-0.15, 2.9, -0.41], [0.09, -0.14, 2.88]]}, {"site": "Mo", "mean": 5.22, "tensor": [[5.57, 0, -0.19], [0.03, 5.39, 0.55], [0.14, 0.91, 4.71]]}, {"site": "P1", "mean": 3.89, "tensor": [[4.21, -0.42, 0.62], [-0.95, 3.8, -0.93], [0.49, -0.19, 3.67]]}, {"site": "P2", "mean": 4.18, "tensor": [[4.16, -0.25, -0.11], [-0.29, 3.98, -0.76], [-1.21, 0, 4.4]]}, {"site": "O1", "mean": -2.0, "tensor": [[-2.99, -0.66, -0.15], [-0.92, -1.51, -0.32], [-0.02, -0.22, -1.49]]}, {"site": "O2", "mean": -1.58, "tensor": [[-1.53, 0.43, 0.14], [0.31, -1.9, -0.51], [0.01, -0.26, -1.31]]}, {"site": "O3", "mean": -1.73, "tensor": [[-1.29, -0.05, -0.63], [-0.12, -1.23, 0.03], [-0.49, 0.14, -2.65]]}, {"site": "O4", "mean": -2.07, "tensor": [[-1.9, -1.37, -0.79], [-1.44, -2.89, -0.98], [-0.69, -1.0, -1.44]]}, {"site": "O5", "mean": -2.02, "tensor": [[-1.94, 0.68, 1.16], [0.62, -1.42, -0.44], [1.29, -0.61, -2.71]]}, {"site": "O6", "mean": -1.48, "tensor": [[-2.23, -0.79, -0.77], [-0.74, -1.18, -0.38], [-0.67, -0.26, -1.04]]}, {"site": "O7", "mean": -1.94, "tensor": [[-2.06, -0.79, 1.02], [-0.76, -1.52, 0.76], [1.27, 0.8, -2.24]]}, {"site": "O8", "mean": -1.93, "tensor": [[-1.45, 1.08, -0.29], [0.97, -2.97, 0.79], [-0.18, 0.73, -1.36]]}], "infrared_active_frequencies_cm-1": [76, 83, 86, 100, 104, 114, 116, 126, 136, 147, 155, 158, 166, 175, 189, 200, 201, 207, 219, 224, 230, 231, 238, 244, 251, 279, 281, 306, 312, 331, 343, 350, 358, 374, 379, 385, 397, 422, 426, 475, 492, 512, 517, 544, 553, 561, 571, 573, 594, 641, 649, 753, 767, 901, 919, 962, 977, 1007, 1015, 1028, 1041, 1054, 1063, 1075, 1087, 1173, 1199, 1219, 1228], "permittivity_that_each_adds": [0.01, 0.41, 0.09, 0.1, 0.31, 0.1, 0.19, 0.17, 0.0, 0.23, 0.01, 0.05, 0.07, 0.07, 0.03, 0.08, 0.16, 0.02, 0.01, 0.11, 0.13, 0.2, 0.02, 0.02, 0.27, 0.1, 0.09, 0.09, 0.14, 0.04, 0.24, 0.26, 0.04, 0.19, 0.07, 0.04, 0.0, 0.06, 0.03, 0.0, 0.02, 0.0, 0.03, 0.15, 0.01, 0.02, 0.0, 0.0, 0.04, 0.01, 0.0, 0.03, 0.04, 0.1, 0.0, 0.21, 0.05, 0.06, 0.02, 0.06, 0.12, 0.08, 0.0, 0.01, 0.04, 0.07, 0.02, 0.02, 0.01], "other_optical_frequencies_cm-1": [54, 86, 95, 105, 110, 117, 119, 138, 140, 166, 166, 175, 178, 195, 197, 209, 223, 233, 239, 244, 251, 264, 286, 290, 305, 307, 330, 338, 347, 354, 375, 377, 400, 405, 417, 432, 476, 494, 507, 508, 537, 558, 568, 581, 586, 590, 636, 663, 760, 766, 899, 904, 974, 976, 1010, 1021, 1033, 1036, 1041, 1079, 1093, 1101, 1118, 1192, 1215, 1236], "highest_polar_longitudinal_frequency_cm-1": 1271}, "structure": {"cell": {"a": 7.956, "b": 7.76, "c": 12.309, "beta": 129.27}, "sites": [["Sr", "2a", 0, 0, 0], ["Mo", "4e", 0.3909, 0.2187, 0.8373], ["P", "4e", 0.038, 0.615, 0.2138], ["P", "4e", 0.3456, 0.0981, 0.5638], ["O", "4e", 0.0823, 0.1506, 0.2284], ["O", "4e", 0.0988, 0.7308, 0.6743], ["O", "4e", 0.1372, 0.0048, 0.4312], ["O", "4e", 0.2206, 0.0124, 0.8118], ["O", "4e", 0.2773, 0.2046, 0.6349], ["O", "4e", 0.369, 0.6214, 0.585], ["O", "4e", 0.4289, 0.2202, 0.5106], ["O", "4e", 0.4953, 0.0406, 0.3385]], "relaxed_in": "r²SCAN+U (U = 2.7 eV on Mo)", "starting_structure": "a calculated one from the Materials Project"}, "ground_state": {"method": "r²SCAN+U", "program": "dft", "energy_above_hull_meV_per_atom": 0, "magnetic_order": "antiferromagnetic"}, "notes_on_the_results": {"notes": ["Of the 5.49 that the ions add to the mean permittivity, 0.41 comes from the vibration at 83 cm⁻¹ (kinetic energy 81% Sr). The polar vibrations' mean frequency, weighted by what each adds and taken over inverse squares, is 167 cm⁻¹.", "The lowest optical vibration's kinetic energy is 89% O and 11% P, and the highest one's 58% O and 42% P.", "The structure's symmetry forbids piezoelectricity.", "For comparison, the crystal was relaxed again and calculated wholly in PBEsol, with a U of 4.38 eV on Mo. Its volume there is the same. Its gap on the k-mesh is then 2.63 eV. That gives a mean electronic permittivity of 3.39 and a static one of 9.30, with the lowest vibration at 52 cm⁻¹. That relaxation, and any run in PBEsol with phonons or Berry phases, count in this record's times, but not in its values."]}, "run_times": {"this_property": ["r²SCAN+U finite-difference Γ-point phonons with their ground state (46 atoms, 36 k-points, spin-polarised): 4.1 h on 16 vCPUs (AMD EPYC).", "r²SCAN+U single point with Berry-phase polarisation, 70 runs (46 atoms, 48 k-points, spin-polarised): 4.6 to 8.9 min each on 16 vCPUs (AMD EPYC), summing to 7.4 h.", "HSE06 single point (46 atoms, 8 k-points, spin-polarised): 15 min on 16 vCPUs (AMD EPYC).", "HSE06 DFPT permittivity and Born charges with their ground state (46 atoms, 8 k-points, spin-polarised): 31 min on 32 vCPUs (AMD EPYC).", "PBEsol+U single point, 3 runs (46 atoms, spin-polarised): from 36 s (3×3×3 k-mesh) to 68 s (72 k-points) on 16 vCPUs (AMD EPYC), summing to 2.4 min.", "PBEsol+U search for the lowest filling of the orbitals (46 atoms, 4 k-points, spin-polarised, light settings): 58 s on 4 vCPUs (AMD EPYC).", "PBEsol+U relaxation (46 atoms, 3×3×3 k-mesh, spin-polarised, 9 steps): 79 s on 16 vCPUs (AMD EPYC).", "PBEsol+U single point with band energies, 2 runs (46 atoms, 72 k-points, spin-polarised): 2.1 min (bands at 54 k-points) and 2.2 min (bands at 37 k-points) on 16 vCPUs (AMD EPYC).", "PBEsol+U DFPT Γ-point phonons, permittivity and Born charges with their ground state (46 atoms, 36 k-points, 96-point k-mesh for the field's response in a reduced basis, spin-polarised): 2.2 h on 32 vCPUs (AMD EPYC).", "Together these used 278 vCPU-hours."]}}